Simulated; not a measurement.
{"property": "migration barrier of a dopant or an impurity", "host": "WS2", "host_structure": "bulk 2H", "guest": "C", "defect": "interstitial C", "charge": 0, "unpaired_electrons": 0, "choice_of_charge": "A rough first look in r²SCAN tried the charges +4, +2, 0 and −2, and set aside +4 and +2, for which it had no lowest form that held its carriers. This one was taken as the lowest of the rest over part of the gap. It needn't be the stable one at a given Fermi level.", "definition": "The highest point of the lowest path that was found on which the guest can travel without end in at least one direction, counted from the defect's lowest form (a form is a relaxed local minimum), at a fixed charge and spin. As for diffusion in equilibrium, the path needn't pass through that form, though a guest that starts there has to get out of it first. The guest may take a host atom's site while that atom stays beside it (within 3.3 Å for the lowest form, unless the path has a lower one, and about 4.7 Å on the way, or 0.3 Å more in the larger cell). It leaves out the energy to form the defect, and any trapping at others.", "method": "Plane-wave PAW DFT in our DFT code, on the host's measured lattice (Schutte et al., 1987, doi:10.1016/0022-4596(87)90057-0), with the supercell fixed and all atoms free, but for one far atom in each layer, whose two coordinates along the layer were fixed to keep the layers in register. Forms were relaxed from many starts and joined by climbing-image elastic bands, in r²SCAN at 420 eV, in 72 sites with one mean-value k-point. The search then went on from its low forms and hops in 192 sites with one mean-value k-point. In all it took 191 relaxations and 173 bands in r²SCAN. r²SCAN's barrier is from single points on the deciding structures, at 520 eV with 2×2×2 k-points. HSE06's adds to each of those the change from r²SCAN to HSE06 in the 72-site cell, where both relaxed the forms and the bands. HSE06 had no search of its own. The barrier has no spin polarisation. Single points at 420 eV, with the searches' k-points, then tested the lowest form and the highest saddle against r²SCAN's triplet and, if that lay under 2.5 eV above, against a start with opposite spins. Warnings about magnetism can come from those. There is no zero-point, thermal, spin–orbit or added dispersion term.", "known_errors": "Against measured barriers of interstitials, r²SCAN missed 13 in covalent semiconductors, mostly silicon, by 0.11 eV on average (at worst 0.75 too low); 5 of H, Li and He in TiO₂, SnO₂ and In₂O₃ by 0.42 eV on average (at worst 1.15 too low); and 10 loosely measured ones, most in nitrides, by 0.43 eV on average (at worst 1.15 too low). HSE06 did about as well. None was of a halogen or in HfO₂, ZrO₂ or Al₂O₃, and a measured barrier can include trapping or be along a harder direction. The search can miss a lower form or path. A second one, with other random starts and twice the effort, moved 3 of 97 barriers by over 0.1 eV. VASP, on the same structures, came within 0.02 eV of 18 r²SCAN barriers of closed-shell defects in hosts with a gap, on average, and 0.11 at worst.", "migration_barrier_eV": {"r2SCAN": 2.63, "HSE06": 2.65}, "r2SCAN_barrier_is_for_travel": "within the (0 0 1) plane", "directions": {"about": "These are r²SCAN's as relaxed, and those by extent count from form A. Directions and planes are in the conventional cell, and stand for their equivalents, which together may span more dimensions than one path does. All but the lowest had a lighter search, and so are upper bounds.", "r2SCAN_barriers_by_extent_of_travel_eV": {"within the (0 0 1) plane": 2.63, "in all three dimensions": 3.15}}, "path": {"about": "Structures and energies here are r²SCAN's as relaxed, before the final single points, and energies count from form A. A letter stands for all of a form's copies by symmetry, and a hop may be taken either way. Up to five of the lowest forms are listed, with those on the path. Other atoms than those named may lie well off their sites.", "forms": {"A": {"r2SCAN_energy_eV": 0.0, "is": "C 0.7 Å from a site of S, with a displaced S atom 1.6 Å from it. Nearest to the guest are 1 S at 1.64 Å and 2 W at 2.07 Å."}, "B": {"r2SCAN_energy_eV": 1.38, "is": "C between the sites. Nearest to the guest are 3 W at 2.01 Å and 6 S at 2.44 Å."}, "C": {"r2SCAN_energy_eV": 2.27, "is": "C 1.0 Å from a site of S. Nearest to the guest are 1 S at 1.63 Å."}, "D": {"r2SCAN_energy_eV": 2.53, "is": "C between the sites. Nearest to the guest are 2 S at 1.76 to 1.90 Å and 2 W at 2.02 to 2.08 Å."}, "E": {"r2SCAN_energy_eV": 2.73, "is": "C between the sites. Nearest to the guest are 2 S at 1.68 Å."}}, "hops": [{"hop": 1, "between": ["A", "B"], "largest_moves": "C by 1.8 Å", "r2SCAN_energies_along_it_eV": [0.01, 0.75, 2.37, 2.63, 1.66, 1.39], "is_the_highest": true}, {"hop": 2, "between": ["A", "A"], "largest_moves": "S by 1.0 Å and C by 0.4 Å", "r2SCAN_energies_along_it_eV": [0.01, 0.1, 0.32, 0.08, 0.01]}], "a_sequence_of_hops_that_repeats": [1, 1, 2], "at_the_highest_saddle": "Nearest to the guest are 1 S at 1.78 Å and 2 W at 1.97 to 2.00 Å."}, "other_spins_with_energies_over_this_lowest_form": [{"unpaired_electrons": 2, "lowest_form_eV": {"r2SCAN_in_the_smaller_cell": 0.09}, "top_of_its_path_eV": {"r2SCAN_in_the_smaller_cell": 2.74}}], "r2SCAN_as_relaxed_by_sites_in_the_supercell_eV": {"72": 2.63, "192": 2.63, "72, for the larger cell's form and saddle": 2.62}, "structures": {"about": "The cells are the host's measured ones. The atoms are those within 4.5 Å of the guest, in Å from it, as r²SCAN relaxed them. The saddle needn't lie beside the lowest form.", "space_group": "P6_3/mmc (194)", "conventional_cell_ang": [[3.153, 0.0, 0.0], [-1.577, 2.731, 0.0], [0.0, 0.0, 12.323]], "supercell_ang": [[12.612, 0.0, 0.0], [-6.306, 10.922, 0.0], [0.0, 0.0, 24.646]], "lowest_form": ["C 0.00 0.00 0.00", "S 0.00 0.80 -1.43", "W -1.58 -0.70 1.14", "W 1.58 -0.70 1.14", "W 0.00 2.00 0.94", "S 0.00 0.26 2.69", "S 1.56 -2.47 -0.49", "S -1.56 -2.47 -0.49", "S 3.09 0.21 -0.51", "S -3.10 0.21 -0.51", "S -1.63 3.00 -0.55", "S 1.63 3.00 -0.55", "W 0.00 -3.42 1.06", "W -3.16 2.05 1.01", "W 3.16 2.05 1.01", "S -1.59 -2.55 2.65", "S 1.59 -2.55 2.65", "S 1.57 -0.64 -3.68", "S -1.57 -0.64 -3.68", "S -3.18 0.26 2.62", "S 3.18 0.26 2.62", "S -1.56 2.95 2.53", "S 1.55 2.95 2.54", "S 0.00 2.16 -3.76"], "highest_saddle": ["C 0.00 0.00 0.00", "S -1.03 -0.84 -1.18", "W -1.22 1.35 0.74", "W 0.35 -1.90 0.51", "W 1.88 1.14 0.40", "S 2.02 -0.83 -1.10", "S 0.30 2.24 -1.09", "S -1.21 -0.71 2.11", "S 1.90 -0.72 2.03", "S 0.41 2.15 2.17", "W -2.76 -1.60 0.54", "S -2.77 2.06 -0.93", "S 0.39 -3.63 -1.06", "W 3.53 -1.64 0.53", "W 0.36 3.94 0.56", "S 3.50 2.02 -1.09", "S 0.35 -3.55 2.19", "S -2.90 2.09 2.26", "S -1.21 1.13 -4.06", "S 0.38 -1.60 -4.07", "S 3.44 1.98 2.06"]}, "warnings_in_any_run_including_those_set_aside": {"cutoff_below_recommended": "The cutoff of 420 eV is below the recommended 500 eV.", "lost_moment": "An atom or the cell lost its initial magnetic moment.", "neb_end_point": "The first end point has a residual force of 0.0863 eV/Å, so the barrier from this end point is underestimated.", "neb_electronic_states": "The barrier may be based on energies from two different electronic states.", "changed_spin": "The magnetic moment of an atom or the cell changed by 0.1 Bohr magnetons between two SCF runs.", "changed_orbitals": "An atom's p, d or f electrons moved to other orbitals or atoms between two SCF runs.", "barrier_in_doubt": "The path is highest at an end point, so it has no barrier, to the accuracy of force_tolerance."}, "run_times": ["a first look at one charge, with several r²SCAN relaxations side by side, in our DFT code (73 atoms): 297 s on 16 vCPUs (AMD EPYC).", "a stretch of the search, which is many r²SCAN relaxations and elastic bands, in our DFT code, 10 runs (73 to 193 atoms): 560 to 6,675 s each on 16 vCPUs (AMD EPYC).", "r²SCAN single point, in our DFT code, 6 runs (73 atoms): 13 to 23 s each on 16 vCPUs (AMD EPYC).", "r²SCAN single point, at the higher cutoff and on the finer mesh, in our DFT code, 6 runs (193 atoms): 248 to 574 s each on 16 vCPUs (AMD EPYC, Intel Xeon).", "relaxations in r²SCAN and then in HSE06, in our DFT code, 2 runs (73 atoms): 94 to 166 s each on 16 vCPUs (AMD EPYC).", "elastic bands in r²SCAN and then in HSE06, with their ends' relaxations, in our DFT code, 4 runs (73 atoms): 912 to 1,734 s each on 16 vCPUs (AMD EPYC).", "HSE06 single point, in our DFT code, 2 runs (73 atoms): 54 to 141 s each on 16 vCPUs (AMD EPYC).", "r²SCAN single points that test a closed shell against spin-polarised states, in our DFT code (193 atoms): 2,097 s on 16 vCPUs (Intel Xeon).", "r²SCAN and HSE06 single points that test a closed shell against spin-polarised states, in our DFT code, 2 runs (73 atoms): 455 to 558 s each on 16 vCPUs (AMD EPYC).", "a stretch of the search, which is many r²SCAN relaxations and elastic bands, in our DFT code, 4 runs (193 atoms): 1,695 to 6,753 s each on 32 vCPUs (AMD EPYC, Intel Xeon)."]}